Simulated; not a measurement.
{"formula": "Sr2In2O5", "space_group": "C2/m", "property": "point defect", "of": {"defect": "In vacancy"}, "method": {"name": "r²SCAN supercell at one k-point, searched from several starting structures in PBEsol, corrected for its size, and set against HSE06's band edges", "program": "VASP 6.6.1, with our DFT code for the band edges and the permittivity, and pydefect 0.10.1 for the correction"}, "notes": ["Charges from +3 to −3 were calculated, in a supercell of 72 atoms whose images lie 10.6 Å apart. There, at one mean-value k-point, away from Γ, VASP relaxed 57 defect structures with PBEsol, and then, with r²SCAN, the best at each charge that the defect held. A relaxation stops, often at its first step in the second functional, once it is predicted to gain under 4 meV more in the first or 8 meV in the second, and that gain is counted. One that runs out of steps may have up to 50 meV left. The size correction (after Kumagai and Oba) uses a static permittivity of 10.8 to 18.6 by axis.", "At a charge of −1 or above, the vacancy's holes can bond the anions around it in many ways. So further starting structures brought those anions together, or moved one towards the empty site. The most promising new structures, if any, were also relaxed in r²SCAN, and count where it finds them clearly lower. A still lower one isn't ruled out.", "Only the nearest neighbours are listed, so longer bonds may be left out.", "The remaining notes are on the crystal's structure and ground state.", "The gap of an oxide of Zn, Cd, In or tetravalent Sn in r²SCAN is often half the real one."], "caution": "Some of these results are doubtful; see the notes after them.", "values": {"stable_charges": null, "transition_levels": null, "formation_energy_with_fermi_level_at_valence_band_top_eV": null, "formation_energy_with_fermi_level_in_mid_gap_eV": null}, "structure": {"cell": {"a": 11.621, "b": 4.124, "c": 6.694, "beta": 123.84}, "sites": [["Sr", "4i", 0.3756, 0, 0.7252], ["In", "4i", 0.1117, 0, 0.8079], ["O", "2a", 0, 0, 0], ["O", "4i", 0.122, 0, 0.4998], ["O", "4i", 0.3497, 0, 0.0836]], "relaxed_in": "r²SCAN", "starting_structure": "a calculated one from the Alexandria database"}, "ground_state": {"method": "r²SCAN", "program": "our DFT code", "energy_above_hull_meV_per_atom": 87, "magnetic_order": "none"}, "notes_on_the_results": {"notes": ["The band edges are HSE06's, by our DFT code, 3.0 eV apart. Aligned by the mean electrostatic potential, HSE06's valence-band top lies 0.64 eV below r²SCAN's, and its conduction-band bottom 0.17 eV above r²SCAN's, whose gap is 2.22 eV with the supercell's settings. Unless it is said below, a deep level stays put while those edges move, so its depth changes by that edge's shift.", "The defect's levels aren't settled, since at a charge of +3 a run didn't finish or didn't settle.", "The study goes on without counting those runs of the defect, so none of the numbers below is settled. That leaves no calculated state at a charge of +3, though one there may be stable. It may lie far lower, so any formation energy below may be far too high, and any charge beyond those that were calculated is a guess. As the Fermi level rises through the gap, the defect's charge goes from +2 to 0, then −2, then −3. (+2/0) isn't settled: at a charge of +1, a further electron may well be held like the one before it, but this method can't show by how much. Whatever that state's energy, the charges +2 and 0 cross 0.50 eV above the valence-band top and 2.53 eV below the conduction-band bottom. The charge of 0 may not be stable at all, since the state at a charge of +1 may lie lower. (0/−2) isn't settled: it comes out 1.03 eV above the valence-band top and 2.00 eV below the conduction-band bottom, but would move towards the trapped hole's level by as much as that one is too deep, divided by its change of charge. The crossing (0/−3) doesn't depend on that, and lies 1.41 eV above the valence-band top. (−2/−3) lies 2.16 eV above the valence-band top and 0.87 eV below the conduction-band bottom: its hole traps itself on a pair of O that were 2.70 Å apart. That comes from the closed shell's own orbital, counted from the band edge, which avoids the self-interaction that spreads such a carrier. This level moves with that edge, so HSE06's shift is no part of its depth.", "At a charge of −3, its 6 nearest O (at first 2.13 to 2.32 Å away) move by 0.1 to 0.4 Å outwards. At a charge of 0, with one unpaired electron and 85% of the atoms' spin on two O, one O atom nearby moves 1.7 Å, and then has 1 O at 1.35 Å. At a charge of +2, with one unpaired electron and 74% of the atoms' spin on three O, one O atom nearby moves 2.8 Å, into the empty site, and then has 2 O at 1.39 to 1.42 Å. At a charge of −2 the defect has the trapped hole. It is shared by two O, which close from 2.70 to 2.39 Å and hold 54% and 34% of its orbital.", "Formation energy, not settled: 3.18 eV with the Fermi level in mid-gap (3.16 eV at the valence-band top and −0.72 eV at the conduction-band bottom), under the conditions of growth that favour the defect most, with a chemical potential, counted from the element at 0 K, of −3.22 eV for In, in equilibrium with O₂ gas at 1000 K and 1 bar, solid SrO from the Materials Project and solid SrIn₂O₄ from the Materials Project. Under the conditions that favour it least, it costs 3.22 eV more. Where the energy is below zero, the defect would form until it had moved the Fermi level. These energies put the crystal 87 meV per atom above its competing phases of other formulas, so it is taken as level with them, which narrows the chemical potentials' range or fixes them.", "At a charge of 0 the defect can capture an electron from the conduction-band bottom, which frees 1.76 eV. Its luminescence isn't settled, since its levels aren't, so these numbers are only for information. The atoms then move, by 3.3 amu^½ Å in mass-weighted distance, and give 1.19 eV to phonons, so the emission peaks at 0.56 eV. Of that relaxation, 0.33 eV is the correction for the cell's size, mostly for the ions' polarisation beyond it. The motion and its forces are only those within the cell. By the forces that set off that motion, the phonons' mean energy is 89 meV, and so the Huang–Rhys factor is 13. That makes the band 0.77 eV wide at half its height in the cold, and 0.79 eV at 300 K. The two states' parabolas cross 0.07 eV up, which is the classical barrier to capture without light. Any error in HSE06's gap passes into these energies. This capture is at the level (0/−1), 1.27 eV above the valence-band top and 1.76 eV below the conduction-band bottom. That isn't among the levels above, since the state at a charge of −1 misses being stable by 0.25 eV where it comes nearest. In that state, one O atom nearby moves 1.7 Å, and then has 1 O at 1.47 Å.", "These further numbers aren't settled. A state at a charge of +1 isn't counted, since this method can't put a further, loosely held hole on the same footing as the trapped first one. If it is counted, then by r²SCAN's own states, at +2, +1, 0, −1, −2 and −3, without the trapped one, (+2/+1) lies 0.23 eV above the valence-band top, and (+1/0) lies 0.76 eV above the valence-band top.", "The remaining notes are on the crystal's structure and ground state.", "Another structure of this formula, a measured one (COD 2002271) in space group Ima2, lies 41 meV per atom below the crystal."], "on_the_method": {"known_error": "This sort of defect wasn't checked systematically, but donors' levels deeper than 0.1 eV were 0.4 eV from measured ones on average, and anion vacancies' 0.6 eV; formation energies were 0.5 eV off for Schottky and Frenkel pairs, nearly all in halides, and a like calculation of neutral oxygen vacancies was 0.8 eV off."}}, "run_times": {"this_property": ["Our DFT code, r²SCAN single point (9 atoms, 72 k-points): 4 s on 4 vCPUs (AMD EPYC).", "Our DFT code, HSE06 single point with band energies (9 atoms, 72 k-points, bands at 3 k-points): 80 s on 16 vCPUs (Intel Xeon).", "Our DFT code, r²SCAN single point with band energies (9 atoms, 135 k-points, bands at 4 k-points): 4 s on 4 vCPUs (AMD EPYC).", "Our DFT code, r²SCAN DFPT Γ-point phonons, permittivity and Born charges with their ground state (9 atoms, 120 k-points, further k-points of its own for the field's response): 32 s on 16 vCPUs (AMD EPYC).", "pydefect, finite-size charge corrections, 70 runs: 2 to 4 s each on 4 vCPUs, summing to 2.7 min.", "Its runs, timed or not, include those on the perfect crystal, and any on an element, but not those behind its hull of competing phases."]}}